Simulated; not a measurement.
{"formula": "VNiPt2", "space_group": "P4/mmm", "property": "magnetic ground state among collinear orders", "method": {"name": "r²SCAN", "program": "dft", "known_error": "On metals of V to Ni other than oxides and halides in our tests, it told rightly whether a magnet has a net moment or is an antiferromagnet in 82 of 96, made strong magnets' net moments 14% too large on average, and gave moments to 13 of 22 that have no magnetic order. Its competing phases and elements may have used any of our builds. Put on one zero, their energies agreed within 0.13 meV per atom in nine of ten, but about one magnetic run in fifty ended in another state."}, "notes": ["The moments are spins alone, and a site's is that within a sphere whose radius is about 0.4 of its atom's shortest bond.", "The values with spin–orbit coupling rest on a further run, with no atom moved and the spins started along c. All the others leave it out.", "The polarisation is averaged over about 0.1 eV.", "Moments that are too large can reverse the polarisation's sign, as they do in iron.", "In our tests r²SCAN made most magnetic metals' net moments too large, a few by over half. A weak moment can be several times too large, and even a large one may not be real."], "caution": "Some of these results are doubtful; see the notes after them.", "values": {"magnetic_order": "ferrimagnetic", "kind_of_order_is_decided_in_this_method": true, "net_moment_μB_per_formula_unit": 1.16, "magnetisation_T": 0.25, "site_moments_μB": {"V": 1.58, "Ni": -0.38, "Pt": -0.11}, "spin_polarisation_at_fermi_level_percent": 90, "with_spin_orbit": {"sizes_of_spin_moments_μB": {"V": 1.54, "Ni": 0.32}, "net_spin_moment_μB_per_formula_unit": 1.18}, "without_it_on_the_same_k_points": {"sizes_of_spin_moments_μB": {"V": 1.58, "Ni": 0.38}, "net_spin_moment_μB_per_formula_unit": 1.16}, "list_of_orders": [{"order": "parallel spins on V with Ni opposed", "energy_meV_per_magnetic_atom": 0}, {"order": "spins opposed in all of the V–V pairs at 3.69 Å and all at 3.84 Å", "energy_meV_per_magnetic_atom": 31}, {"order": "spins opposed in none of the V–V pairs at 3.69 Å and 1/4 at 3.84 Å", "energy_meV_per_magnetic_atom": 49}, {"order": "spins opposed in none of the V–V pairs at 3.69 Å and half at 3.84 Å", "energy_meV_per_magnetic_atom": 73}]}, "structure": {"cell": {"a": 3.842, "c": 3.692}, "sites": [["V", "1a", 0, 0, 0], ["Ni", "1c", 0.5, 0.5, 0], ["Pt", "2e", 0, 0.5, 0.5]], "relaxed_in": "r²SCAN", "starting_structure": "a calculated one from the Alexandria database"}, "ground_state": {"method": "r²SCAN", "program": "dft", "energy_above_hull_meV_per_atom": 48}, "notes_on_the_results": {"notes": ["By their coarse meshes of k-points, the list's energies can be several meV off.", "The crystal lies 48 meV per atom above another structure of this formula, one from Alexandria in space group Pmmn.", "This is the lowest state found from nine collinear starts. The list's distances and energies, per V, are from rougher runs with fewer k-points, on the structure relaxed from parallel spins. With the full k-points, and relaxed only where that promised a gain, the best other state whose large spins aren't parallel lies 28 meV per V higher. The list leaves out further states, from +95 up."]}}